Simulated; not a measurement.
{"formula": "VPt6Sb", "space_group": "P4/mmm", "property": "electric field gradients and quadrupole couplings", "method": {"name": "r²SCAN", "program": "dft", "known_error": "These runs use the DFT code's usual PAW data, as the ground state did."}, "notes": ["The gradients are for atoms at rest. Vzz is the tensor's principal value of largest size. A coupling is the size of eQVzz/h, for the isotope's tabulated quadrupole moment Q (Stone, IAEA, INDC(NDS)-0833, 2021). A site's number counts its element's sites in the structure's order.", "Spin–orbit coupling is left out, which can move the gradients at and beside Pt and Sb. In our tests it moved some heavy elements' by next to nothing, and Bi's in Bi₂Se₃ by over half.", "The gradients are those of the magnetic state, whose order, uneven filling of the orbitals or slight distortion can give a site a gradient or an asymmetry that the structure's symmetry forbids. Where it makes a site's atoms differ, the largest is given. An NQR line leaves out the hyperfine field of that order, which would split it.", "The remaining notes are on the crystal's structure and ground state.", "r²SCAN can give a metal moments that are too large, or that the real one lacks, and can choose the wrong order."], "caution": "Some of these results are doubtful; see the notes after them.", "values": {"sites": {"V": {"Vzz_1e21_V_per_m2": -1.15, "asymmetry": 0.0, "isotope": "51V", "quadrupole_coupling_size_MHz": 1.45, "highest_NQR_line_MHz": 0.31}, "Pt1": {"Vzz_1e21_V_per_m2": -4.42, "asymmetry": 0.0, "Vzz_axis": "along c"}, "Pt2": {"Vzz_1e21_V_per_m2": -21.1, "asymmetry": 0.0, "Vzz_axis": "along c"}, "Pt3": {"Vzz_1e21_V_per_m2": -12.0, "asymmetry": 0.02, "Vzz_axis": "at right angles to c"}, "Sb": {"Vzz_1e21_V_per_m2": 1.18, "asymmetry": 0.0, "isotope": "121Sb", "quadrupole_coupling_size_MHz": 15.5, "highest_NQR_line_MHz": 4.65}}}, "structure": {"cell": {"a": 3.965, "c": 8.019}, "sites": [["V", "1a", 0, 0, 0], ["Pt", "1c", 0.5, 0.5, 0], ["Pt", "1d", 0.5, 0.5, 0.5], ["Pt", "4i", 0, 0.5, 0.2377], ["Sb", "1b", 0, 0, 0.5]], "relaxed_in": "r²SCAN", "starting_structure": "a calculated one from the Alexandria database"}, "ground_state": {"method": "r²SCAN", "program": "dft", "energy_above_hull_meV_per_atom": 72, "magnetic_order": "ferromagnetic"}, "notes_on_the_results": {"notes": ["By Löwdin's projections in the DFT code, Pt1's d orbitals hold 8.98 electrons, and dxy + dx²−y² − (dxz + dyz)/2 − dz² is +0.03, with z along the axis of Vzz; Pt2's d orbitals hold 9.11 electrons, and dxy + dx²−y² − (dxz + dyz)/2 − dz² is −0.03, with z along the axis of Vzz; Pt3's d orbitals hold 9.04 electrons, and dxy + dx²−y² − (dxz + dyz)/2 − dz² is +0.02, with z along the axis of Vzz. These counts move charge from anions to cations, so they compare only between sites with like neighbours, and to about 0.03 electron. A positive imbalance makes Vzz more positive, but uneven p orbitals, which aren't counted, often outweigh it.", "The gradient at Pt1, Pt2 and Pt3 is what is left of large parts that cancel.", "At V and Sb, a coarser mesh of k-points may change the gradient by up to a quarter, or by 0.04 × 10²¹ V/m² where it is small.", "We haven't compared a gradient at Pt1, Pt2 and Pt3 with measurement, so the known error doesn't cover it."]}, "run_times": {"this_property": ["r²SCAN single point with electric field gradients (8 atoms, 3,150 k-points, spin-polarised): 1.7 min on 16 vCPUs (Intel Xeon).", "r²SCAN single point with electric field gradients on a coarser k-mesh as a check (8 atoms, 1,440 k-points, spin-polarised): 3.5 min on 4 vCPUs (Intel Xeon).", "r²SCAN single point (8 atoms, 726 k-points, spin-polarised): 3.8 min on 4 vCPUs (Intel Xeon).", "Together these used 56 vCPU-minutes."]}}